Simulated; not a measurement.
{"material": "amorphous SiO₂/largely crystalline HfO₂ with an oxide layer of 75% La and 25% Li", "family": "dipole layers between amorphous silica and largely crystalline hafnia", "design": {"dopant": "La", "codopant": "Li", "share": 25}, "added_cations_1e14_per_cm2": {"La": 5.44, "Li": 1.81}, "method": "Learned potentials made this structure. NEP89 quenched the two films, and PET-MAD relaxed them, and then, with every mass set to 25 u, melted the middle of the stack at 5000 K, held it at 3200 K for 4.5 ps, cooled it to 1400 K in 9 ps and then to 100 K, and relaxed it. r²SCAN at 500 eV (PAW, Γ point, dipole correction) then relaxed it for up to 12 steps, towards 0.12 eV/Å. Atoms tagged 0 stayed where the potentials put them, and those tagged 2 moved as one body. The undoped stacks' and crystalline oxides' values were calculated beforehand in the DFT code, with the same PAW files. A threshold shift is the vacuum step of a blank, which is the same stack with a layer of HfO₂, less this stack's.", "check_against_measurements": "This method missed its check: for six elements, differences between mean shifts were 0.32 V off, where 0.25 was allowed and predicting no change gives 0.44. That supports a large change's direction, and not its size. The other quantities are unchecked. No measured shift was compared for Li.", "limits": "There is no silicon channel, gate metal or fixed charge, and the layer was put at the interface by hand. The potentials have no explicit long-range electrostatics. PET-MAD's energies favour large dipoles more than r²SCAN's do, so it probably exaggerates differences between layers. The slab's free faces can set its gap. The melt's height is fixed by an assumed volume for each oxide, which the added thickness mostly repeats.", "note": "This is one small glass. Its step scatters from glass to glass by 0.6 to 1.2 V, depending on the layer, so only the mean of many is a prediction. A state's shares are as the DFT code divides it among the atoms, and another division would give other shares.", "zero_of_the_shifts": "The blank only adds HfO₂ to HfO₂, which should shift nothing, yet its vacuum step lies 0.26 ± 0.05 V from that of the stack with no layer, for an unknown cause. So the zero of these shifts is unsure by about that much, and those from the blank were mostly more negative than the measured ones.", "threshold_shift_of_all_cells_V": {"mean": -0.738, "standard_error": 0.068, "cells": 127, "mean_from_the_stack_with_no_layer": -0.471}, "r2SCAN": {"vacuum_step_hafnia_less_silica_eV": -0.479, "slab_gap_eV": 4.302, "highest_filled_state_shares": {"O": 0.95, "Si": 0.0, "Hf": 0.05, "Li": 0.0, "La": 0.0}, "lowest_empty_state_shares": {"O": 0.27, "Si": 0.01, "Hf": 0.07, "Li": 0.01, "La": 0.63}, "threshold_shift_V": -1.426, "largest_force_left_eV_per_angstrom": 0.115, "dopants": {"La": {"effective_coordination_number": 5.39, "oxygen_bond_angstrom": 2.445, "share_of_its_oxygens_on_Si": 0.58, "share_of_its_oxygens_on_Hf": 0.54}, "Li": {"effective_coordination_number": 2.95, "oxygen_bond_angstrom": 1.88, "share_of_its_oxygens_on_Si": 1.0, "share_of_its_oxygens_on_Hf": 0.33}}, "Si_O_Si_bridges": 39, "oxygens_on_one_Si": 18, "O_O_bonds": 0}, "structure_from_the_learned_potentials": {"cell_angstrom": [10.5, 10.5, 29.0], "elements": "O O O O O Si O Si O O O O Si O Si O Si O Si O O O O Si O Si Si Si O Si O O O Si O Si Si O Si Si O O Si O O Si O Si O O O O O O O Si Si O O O O Si O O O O O O Si O O Si O Hf O O O O Hf Hf O O Hf O O Hf O O Hf O Hf O O O O O Hf O Hf O O O O O O O Hf O O O Hf Hf Hf O O Hf O Hf Hf O O O Hf Hf Hf O O O O O O Hf Hf Hf O O Hf O O O O O O Hf Li O La Li O La La O La O O La O O O La O O", "tags": "000101110101011001100000000101101110000000101101110011000101111110111101122221211211221121212222121122221221211221121212221111222112111211111212111111111111111111", "positions_angstrom": [[1.98, 3.914, 7.968], [7.871, 2.614, 8.086], [5.545, 5.747, 6.59], [7.584, 0.49, 12.14], [4.013, 0.08, 6.01], [3.76, 1.357, 11.244], [2.752, 6.979, 14.738], [3.556, 3.983, 12.383], [9.98, 6.447, 5.208], [9.41, 2.528, 14.787], [4.756, 4.007, 8.358], [6.818, 0.412, 14.683], [0.583, 4.335, 8.698], [7.258, 9.677, 9.758], [4.137, 8.957, 11.329], [0.914, 9.46, 8.948], [7.845, 2.907, 6.471], [10.213, 3.72, 12.531], [2.214, 10.259, 9.498], [8.814, 4.104, 5.95], [8.344, 1.584, 5.636], [6.611, 7.559, 8.267], [1.002, 4.284, 5.554], [5.262, 9.753, 6.626], [1.362, 9.98, 6.434], [8.335, 0.04, 6.158], [10.143, 5.045, 6.049], [8.334, 10.303, 10.827], [5.351, 8.254, 6.003], [3.064, 3.184, 16.24], [9.468, 9.302, 11.319], [2.798, 0.661, 8.262], [2.53, 4.662, 13.359], [7.63, 10.104, 13.552], [3.447, 2.329, 12.503], [9.176, 7.733, 5.847], [5.084, 4.227, 6.788], [10.095, 8.07, 7.143], [2.203, 3.553, 6.38], [0.196, 9.522, 7.499], [6.27, 3.27, 6.22], [4.989, 9.603, 8.213], [9.325, 3.912, 13.947], [9.394, 0.018, 7.413], [8.89, 1.111, 10.055], [4.85, 3.77, 9.947], [2.123, 1.965, 6.075], [2.906, 8.464, 14.1], [9.202, 10.049, 14.146], [3.78, 8.179, 12.683], [6.756, 10.362, 6.497], [8.835, 9.25, 5.229], [5.356, 8.159, 10.557], [4.532, 10.495, 11.68], [10.26, 2.956, 8.87], [2.582, 0.539, 6.662], [6.294, 7.138, 6.72], [3.001, 9.011, 10.177], [7.734, 7.048, 6.039], [0.47, 4.957, 10.205], [8.587, 3.661, 10.553], [9.743, 4.637, 11.258], [9.053, 5.997, 11.781], [3.524, 4.321, 10.778], [2.273, 0.895, 10.688], [10.331, 5.324, 7.651], [4.753, 2.133, 10.22], [6.132, 4.396, 10.652], [8.828, 2.54, 9.377], [2.368, 4.646, 16.056], [3.7, 4.014, 5.972], [6.061, 8.782, 9.19], [0.327, 2.739, 17.781], [1.762, 7.358, 22.264], [5.26, 0.674, 23.792], [0.012, 0.988, 21.965], [5.259, 3.482, 23.73], [1.786, 2.414, 20.106], [8.763, 2.107, 22.259], [4.743, 9.735, 16.808], [2.222, 1.92, 15.674], [1.76, 0.675, 23.787], [3.63, 3.387, 19.64], [7.848, 4.998, 16.763], [5.264, 8.735, 23.738], [5.263, 7.359, 22.268], [4.514, 3.395, 15.503], [3.18, 10.461, 18.177], [3.513, 10.023, 23.363], [5.075, 7.498, 20.166], [0.014, 10.025, 23.361], [3.224, 2.673, 17.785], [3.512, 0.989, 21.972], [8.762, 5.922, 23.789], [5.257, 5.921, 23.791], [7.016, 8.767, 21.786], [4.096, 5.416, 14.828], [0.012, 6.241, 21.969], [1.507, 1.095, 17.624], [6.841, 6.689, 18.42], [1.76, 5.921, 23.785], [3.512, 6.242, 21.969], [1.758, 3.482, 23.724], [7.011, 6.242, 21.976], [5.859, 0.856, 17.258], [3.505, 3.511, 21.774], [0.009, 4.771, 23.354], [8.658, 2.012, 20.103], [0.012, 8.762, 21.783], [5.534, 9.928, 19.563], [10.303, 3.001, 19.639], [3.508, 4.772, 23.355], [5.261, 2.107, 22.262], [10.062, 5.177, 14.676], [8.734, 7.405, 15.632], [7.013, 10.025, 23.367], [5.438, 4.565, 19.322], [1.761, 2.106, 22.256], [6.986, 8.391, 19.616], [1.765, 8.733, 23.733], [8.761, 3.483, 23.728], [0.007, 3.513, 21.771], [4.489, 6.21, 18.576], [6.875, 6.767, 16.159], [0.037, 8.715, 19.6], [8.001, 9.956, 18.831], [7.01, 3.516, 21.776], [7.012, 0.992, 21.978], [8.764, 8.734, 23.741], [4.96, 5.831, 16.684], [10.29, 7.842, 17.835], [7.01, 4.772, 23.36], [6.737, 1.157, 19.121], [3.629, 9.123, 19.668], [8.794, 7.696, 20.196], [8.767, 0.676, 23.789], [7.404, 4.641, 18.711], [1.86, 8.025, 20.046], [5.204, 2.072, 20.117], [1.464, 9.09, 13.688], [9.381, 4.734, 19.151], [3.521, 8.765, 21.782], [3.994, 8.125, 17.945], [8.763, 7.361, 22.269], [1.391, 5.291, 14.483], [6.431, 8.662, 16.7], [10.256, 5.678, 16.978], [7.218, 3.022, 11.876], [2.912, 5.174, 19.096], [0.697, 0.973, 14.142], [8.97, 9.522, 16.603], [7.742, 4.087, 13.543], [6.615, 6.09, 12.267], [5.88, 6.442, 14.453], [0.481, 0.119, 16.217], [6.821, 2.547, 15.655], [0.403, 0.025, 18.964], [7.402, 8.536, 13.151], [3.753, 9.446, 15.101], [9.793, 7.926, 13.128], [7.256, 2.793, 17.992], [4.934, 4.558, 13.049]]}, "structure_after_r2SCAN": {"cell_angstrom": [10.5, 10.5, 29.0], "elements": "O O O O O Si O Si O O O O Si O Si O Si O Si O O O O Si O Si Si Si O Si O O O Si O Si Si O Si Si O O Si O O Si O Si O O O O O O O Si Si O O O O Si O O O O O O Si O O Si O Hf O O O O Hf Hf O O Hf O O Hf O O Hf O Hf O O O O O Hf O Hf O O O O O O O Hf O O O Hf Hf Hf O O Hf O Hf Hf O O O Hf Hf Hf O O O O O O Hf Hf Hf O O Hf O O O O O O Hf Li O La Li O La La O La O O La O O O La O O", "tags": "000101110101011001100000000101101110000000101101110011000101111110111101122221211211221121212222121122221221211221121212221111222112111211111212111111111111111111", "positions_angstrom": [[1.98, 3.914, 7.968], [7.871, 2.614, 8.086], [5.545, 5.747, 6.59], [7.428, 0.424, 12.064], [4.013, 0.08, 6.01], [3.635, 1.448, 11.266], [2.437, 7.106, 14.615], [3.305, 4.116, 12.3], [9.98, 6.447, 5.208], [9.013, 2.566, 14.675], [4.756, 4.007, 8.358], [6.695, 0.282, 14.651], [0.583, 4.335, 8.698], [7.29, 9.711, 9.643], [4.114, 9.052, 11.342], [0.914, 9.46, 8.948], [7.845, 2.907, 6.471], [9.992, 3.774, 12.52], [2.188, 10.288, 9.5], [8.814, 4.104, 5.95], [8.344, 1.584, 5.636], [6.611, 7.559, 8.267], [1.002, 4.284, 5.554], [5.262, 9.753, 6.626], [1.362, 9.98, 6.434], [8.335, 0.04, 6.158], [10.143, 5.045, 6.049], [8.281, 10.336, 10.779], [5.351, 8.254, 6.003], [2.718, 3.254, 16.122], [9.434, 9.353, 11.259], [2.798, 0.661, 8.262], [2.202, 4.807, 13.184], [7.469, 10.033, 13.454], [3.248, 2.458, 12.468], [9.176, 7.733, 5.847], [5.084, 4.227, 6.788], [10.095, 8.07, 7.143], [2.203, 3.553, 6.38], [0.196, 9.522, 7.499], [6.27, 3.27, 6.22], [4.989, 9.603, 8.213], [9.009, 3.976, 13.879], [9.394, 0.018, 7.413], [8.864, 1.188, 10.114], [4.745, 3.838, 9.952], [2.123, 1.965, 6.075], [2.737, 8.578, 14.01], [9.037, 9.987, 14.022], [3.719, 8.25, 12.669], [6.756, 10.362, 6.497], [8.835, 9.25, 5.229], [5.36, 8.277, 10.579], [4.417, 10.6, 11.74], [10.26, 2.956, 8.87], [2.582, 0.539, 6.662], [6.294, 7.138, 6.72], [3.0, 9.063, 10.175], [7.734, 7.048, 6.039], [0.424, 4.962, 10.204], [8.502, 3.77, 10.452], [9.641, 4.712, 11.214], [8.963, 6.085, 11.704], [3.371, 4.396, 10.683], [2.181, 0.941, 10.664], [10.331, 5.324, 7.651], [4.655, 2.207, 10.257], [5.992, 4.512, 10.666], [8.815, 2.584, 9.376], [2.045, 4.718, 15.925], [3.7, 4.014, 5.972], [6.066, 8.8, 9.176], [-0.117, 2.884, 17.656], [1.228, 7.478, 22.146], [4.726, 0.795, 23.674], [-0.522, 1.109, 21.848], [4.724, 3.602, 23.612], [1.293, 2.502, 19.993], [8.229, 2.228, 22.141], [4.334, 9.785, 16.866], [1.844, 2.019, 15.534], [1.226, 0.796, 23.669], [3.139, 3.466, 19.536], [7.416, 5.04, 16.737], [4.729, 8.856, 23.62], [4.729, 7.48, 22.151], [4.176, 3.451, 15.406], [2.69, 10.536, 18.069], [2.979, 10.144, 23.246], [4.555, 7.606, 20.05], [-0.521, 10.146, 23.244], [2.796, 2.741, 17.672], [2.977, 1.11, 21.854], [8.228, 6.043, 23.671], [4.723, 6.042, 23.674], [6.482, 8.888, 21.669], [3.751, 5.535, 14.754], [-0.523, 6.362, 21.852], [1.061, 1.219, 17.514], [6.378, 6.629, 18.436], [1.226, 6.042, 23.667], [2.977, 6.363, 21.851], [1.224, 3.603, 23.607], [6.477, 6.363, 21.859], [5.47, 0.904, 17.1], [2.971, 3.632, 21.657], [-0.525, 4.892, 23.236], [8.093, 2.15, 19.986], [-0.523, 8.883, 21.666], [5.006, 9.996, 19.309], [9.818, 3.022, 19.517], [2.974, 4.892, 23.238], [4.726, 2.228, 22.145], [9.711, 5.227, 14.657], [8.293, 7.47, 15.674], [6.479, 10.146, 23.25], [4.934, 4.592, 19.244], [1.226, 2.227, 22.138], [6.475, 8.468, 19.408], [1.231, 8.854, 23.615], [8.226, 3.604, 23.61], [-0.528, 3.634, 21.653], [4.015, 6.261, 18.506], [6.471, 6.805, 16.211], [-0.547, 8.937, 19.515], [7.586, 10.08, 18.799], [6.476, 3.637, 21.659], [6.478, 1.113, 21.86], [8.229, 8.855, 23.623], [4.538, 5.895, 16.63], [9.836, 8.011, 17.783], [6.476, 4.893, 23.243], [6.253, 1.221, 19.029], [3.061, 9.17, 19.555], [8.266, 7.813, 20.077], [8.232, 0.796, 23.671], [6.934, 4.626, 18.693], [1.28, 8.189, 19.947], [4.7, 2.128, 20.005], [1.361, 9.279, 13.501], [8.919, 4.781, 19.085], [2.986, 8.886, 21.664], [3.421, 8.146, 17.859], [8.229, 7.482, 22.152], [1.033, 5.178, 14.426], [6.035, 8.658, 16.977], [9.785, 5.804, 16.974], [7.022, 3.307, 11.706], [2.42, 5.25, 18.99], [0.368, 1.054, 14.023], [8.525, 9.645, 16.497], [7.465, 4.217, 13.402], [6.428, 6.23, 12.336], [5.53, 6.602, 14.464], [0.08, 0.216, 16.117], [6.443, 2.535, 15.543], [-0.113, 0.261, 18.875], [7.265, 8.474, 13.023], [3.557, 9.51, 15.064], [9.774, 7.956, 13.009], [6.78, 2.827, 17.858], [4.643, 4.716, 13.011]]}, "run_times": ["melt and quench of 2 cells with the learned potential PET-MAD, 64 runs (162 atoms): 2,010 to 5,324 s each on 4 vCPUs (AMD EPYC, Intel Xeon).", "r²SCAN relaxation, 127 runs (162 atoms): 122 to 1,111 s each on 16 vCPUs (AMD EPYC, Intel Xeon).", "HSE06 single point, 4 runs (162 atoms): 418 to 564 s each on 16 vCPUs (AMD EPYC)."]}